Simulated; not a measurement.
{"formula": "Mg3NiRh2In3", "space_group": "P-62m", "property": "orbital make-up of the electronic states", "method": {"name": "r²SCAN, with Löwdin's projections of the states", "program": "our DFT code", "known_error": "In our tests on 61 crystals, our DFT code and VASP agreed within 0.05 eV on a centre and 1 point on a share nine times in ten, but another choice of orbitals often changes a share by 10 to 60% of itself, and typically moves a centre by 0.1 eV, or by 0.3 for an early metal's d and 0.7 for a metal's p."}, "notes": ["Our DFT code projects the states on free atoms' orbitals, made orthogonal by Löwdin's method, and our own script averages over energy, so counts and shares are approximate.", "A shell's centre is the mean energy of the middle 80% of its filled states, over all its element's atoms, and its marks are the means around their 10% and 90% points. Its count includes its share of the bonds, so a formally empty shell has one too.", "Energies are from the Fermi level, and states are counted down to −12 eV, or −17 for In 5s and In 5p. A shell may have gaps between its marks, so its centre is a mean and needn't be a level. Weight in a distant band can pull a mark far out, and the centre too.", "Densities of states are of both spins, and are converged to about 5%, except beside narrow peaks and in dips. Those at the Fermi level are averaged over about 0.1 eV, so beside a steep edge they take in its tail.", "The rest of the states lies in shells that aren't named, such as most elements' outer s, or in no orbital, as between the atoms. Most metals' empty p shells aren't projected on, so their neighbours' counts and shares take in part of that weight.", "These states are calculated without spin–orbit coupling, which would split In 5p."], "structure": {"cell": {"a": 7.583, "c": 3.14}, "sites": [["Mg", "3f", 0.3891, 0, 0], ["Ni", "1a", 0, 0, 0], ["Rh", "2d", "1/3", "2/3", 0.5], ["In", "3g", 0.7212, 0, 0.5]], "relaxed_in": "r²SCAN", "starting_structure": "a calculated one from the Alexandria database"}, "values": {"filled_shells": {"Ni 3d": {"electrons_per_atom": 9.0, "centre_eV": -1.69, "lower_mark_eV": -2.8, "upper_mark_eV": -0.9}, "Rh 4d": {"electrons_per_atom": 8.7, "centre_eV": -2.02, "lower_mark_eV": -3.4, "upper_mark_eV": -1.0}, "In 5s": {"electrons_per_atom": 1.3, "centre_eV": -5.96, "lower_mark_eV": -8.5, "upper_mark_eV": -1.8}, "In 5p": {"electrons_per_atom": 2.6, "centre_eV": -3.29, "lower_mark_eV": -6.6, "upper_mark_eV": -0.6}}, "states_at_the_fermi_level_per_eV_per_atom": 0.41, "mean_states_per_eV_per_atom_in_ranges_from_the_fermi_level": {"−1.5 to 0 eV": 0.77, "−0.3 to 0 eV": 0.39, "0 to 0.3 eV": 0.4, "0 to 1.5 eV": 0.35}, "shares_at_the_fermi_level_percent": {"In 5p": 36, "Rh 4d": 24, "Ni 3d": 13, "In 5s": 7, "the rest": 19}, "states_at_the_fermi_level_per_eV_per_atom_of_its_element": {"Ni 3d": 0.49, "Rh 4d": 0.45, "In 5s": 0.09, "In 5p": 0.44}}, "ground_state": {"method": "r²SCAN", "program": "our DFT code", "energy_above_hull_meV_per_atom": 75, "magnetic_order": "none"}, "notes_on_the_results": {"notes": ["Within 1.5 eV of the Fermi level the density of states, per eV and atom and averaged over about 0.1 eV, is highest (1.67) at the lower end of that range. Within 1.5 eV of the Fermi level it is lowest (0.24) at the upper end of that range."]}, "run_times": {"this_property": ["Our DFT code, r²SCAN single point with density of states (9 atoms, 396 k-points, 2,100-point k-mesh for the density of states): 22 s on 16 vCPUs (AMD EPYC)."]}}